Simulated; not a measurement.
{"formula": "YBi3O6", "space_group": "R-3", "property": "band gap", "method": {"name": "HSE06, without phonons or spin–orbit coupling, but for the values that name the coupling", "program": "dft", "known_error": "In our tests on 56 compounds of Tl, Pb or Bi, HSE06 without spin–orbit coupling missed the measured gap by 0.5 eV on average, and was usually too wide."}, "notes": ["The change that spin–orbit coupling makes to the gap is from HSE06 made self-consistent with it.", "In our tests on 16 gaps under 4 eV, HSE06 with the coupling was 0.2 eV narrower than measured on average, and it can be 1 eV narrower in an ionic crystal.", "Coordinates of k are in the reciprocal axes of the conventional cell."], "structure": {"cell": {"a": 10.379, "c": 11.126}, "sites": [["Y", "3a", 0, 0, 0], ["Y", "3b", 0, 0, 0.5], ["Bi", "18f", 0.0496, 0.2561, 0.2078], ["O", "18f", 0.0212, 0.1739, 0.8649], ["O", "18f", 0.0517, 0.2044, 0.3917]], "relaxed_in": "r²SCAN", "starting_structure": "a calculated one from the Materials Project"}, "values": {"band_gap_eV": 3.51, "gap_type": "indirect", "valence_top_at": "zone-boundary point k = (0.5, 0.5, 0)", "conduction_bottom_at": "zone-boundary point k = (0, 1, 0.5)", "least_direct_gap_eV": 3.61, "least_direct_gap_at": "zone-boundary point k = (0, 1, 0.5)", "band_gap_with_spin_orbit_eV": 3.21, "least_direct_gap_with_spin_orbit_eV": 3.33}, "ground_state": {"method": "r²SCAN", "program": "dft", "energy_above_hull_meV_per_atom": 88, "band_gap_eV": 2.84, "band_gap_with_spin_orbit_eV": 2.59, "magnetic_order": "none"}, "run_times": {"this_property": ["HSE06 single point (20 atoms, 32 k-points): 17 s on 16 vCPUs (AMD EPYC 9R45).", "HSE06 single point with band energies (20 atoms, 3×3×3 k-mesh, bands at 2 k-points): 25 s on 16 vCPUs (AMD EPYC).", "HSE06+SOC single point with band energies (20 atoms, 3×3×3 k-mesh, bands at 2 k-points): 2.8 min on 16 vCPUs (AMD EPYC).", "Together these used 56 vCPU-minutes."]}}